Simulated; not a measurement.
{"formula": "Ni7(TeO3)6Cl2", "space_group": "R-3", "property": "magnetic ground state among collinear orders", "method": {"name": "r²SCAN+U (U = 2.4 eV on Ni)", "program": "dft", "known_error": "On oxides and halides with a U in our tests, it told rightly whether a magnet has a net moment or is an antiferromagnet in 158 of 184, missed measured ordered moments by 0.3 μB on average, and gave an order to 10 of 11 that really have none. Its competing phases and elements may have used any of our builds. Put on one zero, their energies agreed within 0.13 meV per atom in nine of ten, but about one magnetic run in fifty ended in another state."}, "notes": ["The moments are spins alone, and a site's is that within a sphere whose radius is about 0.4 of its atom's shortest bond.", "A label such as Ni1 counts that element's sites, in the structure's order.", "The values with spin–orbit coupling rest on a further run, with no atom moved and the spins started along c. All the others leave it out.", "In our tests on oxides of divalent Mn or Ni, the gap in r²SCAN with a U was mostly too narrow, by up to 1.8 eV."], "caution": "Some of these results are doubtful; see the notes after them.", "values": {"magnetic_order": "antiferromagnetic", "kind_of_order_is_decided_in_this_method": true, "net_moment_μB_per_formula_unit": 0.0, "site_moments_μB": {"Ni1": [1.7, -1.7], "Ni2": [1.68, -1.68], "Cl": [0.08, -0.08], "O3": [0.09, -0.09]}, "with_spin_orbit": {"sizes_of_spin_moments_μB": {"Ni": 1.68}}, "without_it_on_the_same_k_points": {"sizes_of_spin_moments_μB": {"Ni": 1.68}}, "list_of_orders": [{"order": "the ground state's order (spins opposed in all of the Ni2–Ni2 pairs at 2.89 Å and none of the Ni1–Ni2 pairs at 3.05 Å)", "energy_meV_per_magnetic_atom": -2.3}, {"order": "spins opposed in none of the Ni2–Ni2 pairs at 2.89 Å and half of the Ni1–Ni2 pairs at 3.05 Å", "energy_meV_per_magnetic_atom": -1.5}, {"order": "spins opposed in none of the Ni2–Ni2 pairs at 2.89 Å and 1/3 of the Ni1–Ni2 pairs at 3.05 Å", "energy_meV_per_magnetic_atom": -0.3}, {"order": "parallel spins", "energy_meV_per_magnetic_atom": 0}]}, "structure": {"cell": {"a": 11.199, "c": 13.491}, "sites": [["Ni", "3a", 0, 0, 0], ["Ni", "18f", 0.0572, 0.1919, 0.8238], ["Te", "18f", 0.0256, 0.5651, 0.269], ["Cl", "6c", 0, 0, 0.2932], ["O", "18f", 0.0094, 0.5693, 0.408], ["O", "18f", 0.0198, 0.6139, 0.9139], ["O", "18f", 0.0488, 0.164, 0.0955]], "relaxed_in": "r²SCAN+U (U = 2.4 eV on Ni)", "starting_structure": "a measured one from the Crystallography Open Database"}, "ground_state": {"method": "r²SCAN+U", "program": "dft", "energy_above_hull_meV_per_atom": 0}, "notes_on_the_results": {"notes": ["By their coarse meshes of k-points, the list's energies can be several meV off.", "Spins are opposed in all of the Ni2–Ni2 pairs at 2.89 Å and in none of the Ni1–Ni2 pairs at 3.05 Å.", "This is the lowest state found from 17 collinear starts. The list's distances and energies, per Ni, are from rougher runs with fewer k-points, on the structure relaxed from parallel spins. With the full k-points, and relaxed only where that promised a gain, this state lies 2.3 meV per Ni below parallel spins. Relaxing this order promised next to no gain, so its structure is the one to which the parallel start relaxed. The list leaves out further states, from −0.1 up."]}}